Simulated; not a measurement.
{"material": "In₀.₁₂₅Ga₀.₈₇₅N/Al₀.₄₃₇₅Ga₀.₅₆₂₅N on GaN(0001)", "family": "junctions of wurtzite nitrides and oxides", "design": {"substrate": "GaN", "face": "0001", "first": "In0.125Ga0.875N", "second": "Al0.4375Ga0.5625N"}, "junction": "In₀.₁₂₅Ga₀.₈₇₅N/Al₀.₄₃₇₅Ga₀.₅₆₂₅N on GaN(0001)", "substrate": "GaN", "face": "0001", "method": "VASP. Each layer is strained to the substrate's lattice and relaxed in r²SCAN+rVV10. Its band edges are HSE06's, plus the shift that spin–orbit coupling gives the valence edge in r²SCAN. A superlattice of the two, relaxed in r²SCAN, lines them up. An alloy's conduction edge is the centre of its lowest unfolded valley.", "check_against_measurements": {"summary": "Against ten measured wurtzite junctions, all with GaN or ZnO as one side, changes in the barrier for holes were worse than predicting none. That comes from ScAlN on GaN, which missed a second-hand value (Jin et al., 2020, as quoted by Lonergan et al., 2026) by 0.79 eV. Our DFT code gives the same barrier within 0.01, and the cause is unchecked. Scandium was left out of these rules after that was seen. The other nine missed by 0.07 on average, where their measured barriers average only 0.11 and none is over 0.25, so they miss the bar too. Of four barriers for electrons, two came out at about half the measured value, and one at over twice it. Larger barriers are unchecked, and the gaps weren't scored.", "properties": {"barrier for electrons": {"bar": "missed, with only four measured junctions against the six needed, which were 0.18 eV off on barriers that average 0.33", "least_change_taken_as_resolved": "0.35 eV"}, "barrier for holes": {"bar": "missed, with an error in a change of 0.25 eV, or 0.09 without one junction with scandium, where predicting no change has 0.17 and the bar is half of that", "least_change_taken_as_resolved": "0.35 eV"}}, "failed": {"barrier for holes, counting one junction with scandium, which was then left out of the family": "an error in a change of 0.25 eV, against a bar of 0.09 and 0.17 for predicting no change"}}, "limits": "The atoms are at rest and the interfaces abrupt. Each layer is taken as coherent and uniform, whether or not it could be grown so. This method's gaps are mostly too small, by up to about 0.3 eV in cubic III–V compounds, 0.5 in cubic II–VI ones and 0.9 in ZnO, so it can close a narrow gap that is really open. On this polar face the layers' polarisation gives them fields. The barriers are the steps at the interfaces, without those. An alloy's small cell can split its top valence bands without any strain, which lifts its valence edge. The small cell also mixes the valleys, so the conduction edge can lie 0.3 eV above the cell's lowest level, and is then uncertain by about 0.1. The line-up is the mean over two cuts of the alloy's cell, of which the first is shown.", "definition": "A barrier is the step in energy that a carrier meets in passing from the first layer into the second, as the mean of the superlattice's two interfaces. For electrons it is the second layer's conduction edge less the first's, and for holes the first layer's valence edge less the second's.", "barriers_eV": {"HSE06": {"electrons": 0.841, "holes": 0.432}, "HSE06 with spin–orbit coupling": {"electrons": 0.841, "holes": 0.415}}, "alignment_as_calculated": "of type I, with both carriers in the first layer", "fields_along_0001_in_the_superlattices_layers_MV_per_cm": [-2.9, 3.2], "first_layer": {"material": "In0.125Ga0.875N", "cell": "one special quasirandom structure of 32 atoms", "unstrained_a_by_Vegards_law_A": 3.227, "mean_strain_in_plane_percent": -1.39, "strain_along_growth_axis_percent": 0.8, "mean_tensile_stress_in_plane_GPa": -6.1, "mean_bond_lengths_A": {"Ga–N": 1.944, "In–N": 2.089}, "band_gap_eV": {"HSE06": 2.729, "HSE06 with spin–orbit coupling": 2.746}, "HSE06_valleys_above_conduction_edge_eV": {"Γ": [0.0], "U": [2.35, 2.32, 2.35], "K": [3.23], "M": [3.54, 3.53, 3.54]}, "r2SCAN_splitting_of_top_two_valence_bands_by_strain_and_the_cells_low_symmetry_eV": 0.017, "structure_before_relaxing": {"cell_A": [[6.364, 0.0, 0.0], [-3.182, 5.511, 0.0], [0.0, 0.0, 10.585]], "symbols": ["In", "N", "Ga", "N", "Ga", "N", "Ga", "N", "Ga", "N", "In", "N", "Ga", "N", "Ga", "N", "Ga", "N", "Ga", "N", "Ga", "N", "Ga", "N", "Ga", "N", "Ga", "N", "Ga", "N", "Ga", "N"], "positions_A": [[0.0, 1.837, 1.323], [0.0, 1.837, 3.308], [1.591, 0.919, 3.969], [1.591, 0.919, 0.662], [0.0, 1.837, 6.616], [0.0, 1.837, 8.6], [1.591, 0.919, 9.262], [1.591, 0.919, 5.954], [-1.591, 4.593, 1.323], [-1.591, 4.593, 3.308], [0.0, 3.674, 3.969], [0.0, 3.674, 0.662], [-1.591, 4.593, 6.616], [-1.591, 4.593, 8.6], [0.0, 3.674, 9.262], [0.0, 3.674, 5.954], [3.182, 1.837, 1.323], [3.182, 1.837, 3.308], [4.773, 0.919, 3.969], [4.773, 0.919, 0.662], [3.182, 1.837, 6.616], [3.182, 1.837, 8.6], [4.773, 0.919, 9.262], [4.773, 0.919, 5.954], [1.591, 4.593, 1.323], [1.591, 4.593, 3.308], [3.182, 3.674, 3.969], [3.182, 3.674, 0.662], [1.591, 4.593, 6.616], [1.591, 4.593, 8.6], [3.182, 3.674, 9.262], [3.182, 3.674, 5.954]]}, "structure_after_relaxing": {"cell_A": [[6.364, 0.0, 0.0], [-3.182, 5.511, 0.0], [0.0, 0.0, 10.58]], "symbols": ["In", "N", "Ga", "N", "Ga", "N", "Ga", "N", "Ga", "N", "In", "N", "Ga", "N", "Ga", "N", "Ga", "N", "Ga", "N", "Ga", "N", "Ga", "N", "Ga", "N", "Ga", "N", "Ga", "N", "Ga", "N"], "positions_A": [[-0.0, 1.828, 1.326], [-0.0, 1.738, 3.425], [1.599, 0.904, 4.005], [1.693, 0.876, 0.579], [0.0, 1.809, 6.657], [0.0, 1.827, 8.619], [1.611, 0.916, 9.232], [1.597, 0.903, 5.971], [-1.595, 4.608, 1.275], [-1.681, 4.654, 3.225], [0.0, 3.714, 4.041], [0.0, 3.783, 0.592], [-1.615, 4.591, 6.662], [-1.61, 4.591, 8.602], [-0.0, 3.689, 9.224], [-0.0, 3.672, 6.148], [3.182, 1.829, 1.317], [3.182, 1.833, 3.306], [4.765, 0.904, 4.005], [4.671, 0.876, 0.579], [3.182, 1.84, 6.606], [3.182, 1.848, 8.557], [4.753, 0.916, 9.232], [4.767, 0.903, 5.971], [1.595, 4.608, 1.275], [1.681, 4.654, 3.225], [3.182, 3.686, 3.942], [3.182, 3.664, 0.644], [1.615, 4.591, 6.662], [1.61, 4.591, 8.602], [3.182, 3.664, 9.265], [3.182, 3.675, 5.924]]}}, "second_layer": {"material": "Al0.4375Ga0.5625N", "cell": "one special quasirandom structure of 32 atoms", "unstrained_a_by_Vegards_law_A": 3.147, "mean_strain_in_plane_percent": 1.11, "strain_along_growth_axis_percent": -0.41, "mean_tensile_stress_in_plane_GPa": 5.3, "mean_bond_lengths_A": {"Al–N": 1.905, "Ga–N": 1.956}, "band_gap_eV": {"HSE06": 4.002, "HSE06 with spin–orbit coupling": 4.003}, "HSE06_valleys_above_conduction_edge_eV": {"Γ": [0.0], "U": [1.68, 1.68, 1.68], "M": [2.38, 2.34, 2.36], "K": [2.34]}, "r2SCAN_splitting_of_top_two_valence_bands_by_strain_and_the_cells_low_symmetry_eV": 0.102, "structure_before_relaxing": {"cell_A": [[6.364, 0.0, 0.0], [-3.182, 5.511, 0.0], [0.0, 0.0, 10.111]], "symbols": ["Al", "N", "Al", "N", "Ga", "N", "Ga", "N", "Al", "N", "Al", "N", "Ga", "N", "Ga", "N", "Ga", "N", "Ga", "N", "Al", "N", "Ga", "N", "Ga", "N", "Al", "N", "Ga", "N", "Al", "N"], "positions_A": [[0.0, 1.837, 1.264], [0.0, 1.837, 3.16], [1.591, 0.919, 3.792], [1.591, 0.919, 0.632], [0.0, 1.837, 6.319], [0.0, 1.837, 8.215], [1.591, 0.919, 8.847], [1.591, 0.919, 5.687], [-1.591, 4.593, 1.264], [-1.591, 4.593, 3.16], [0.0, 3.674, 3.792], [0.0, 3.674, 0.632], [-1.591, 4.593, 6.319], [-1.591, 4.593, 8.215], [0.0, 3.674, 8.847], [0.0, 3.674, 5.687], [3.182, 1.837, 1.264], [3.182, 1.837, 3.16], [4.773, 0.919, 3.792], [4.773, 0.919, 0.632], [3.182, 1.837, 6.319], [3.182, 1.837, 8.215], [4.773, 0.919, 8.847], [4.773, 0.919, 5.687], [1.591, 4.593, 1.264], [1.591, 4.593, 3.16], [3.182, 3.674, 3.792], [3.182, 3.674, 0.632], [1.591, 4.593, 6.319], [1.591, 4.593, 8.215], [3.182, 3.674, 8.847], [3.182, 3.674, 5.687]]}, "structure_after_relaxing": {"cell_A": [[6.364, 0.0, 0.0], [-3.182, 5.511, 0.0], [0.0, 0.0, 10.137]], "symbols": ["Al", "N", "Al", "N", "Ga", "N", "Ga", "N", "Al", "N", "Al", "N", "Ga", "N", "Ga", "N", "Ga", "N", "Ga", "N", "Al", "N", "Ga", "N", "Ga", "N", "Al", "N", "Ga", "N", "Al", "N"], "positions_A": [[0.004, 1.837, 1.272], [0.036, 1.854, 3.171], [1.59, 0.916, 3.771], [1.558, 0.897, 0.693], [0.008, 1.84, 6.3], [0.004, 1.841, 8.246], [1.594, 0.918, 8.867], [1.627, 0.935, 5.672], [-1.596, 4.592, 1.271], [-1.597, 4.593, 3.182], [-0.005, 3.673, 3.758], [-0.037, 3.655, 0.704], [-1.592, 4.592, 6.301], [-1.624, 4.574, 8.258], [-0.006, 3.675, 8.879], [-0.002, 3.676, 5.651], [3.18, 1.845, 1.264], [3.147, 1.861, 3.213], [4.774, 0.922, 3.787], [4.807, 0.941, 0.676], [3.174, 1.842, 6.308], [3.175, 1.878, 8.216], [4.767, 0.924, 8.853], [4.738, 0.937, 5.739], [1.601, 4.588, 1.263], [1.597, 4.553, 3.218], [3.188, 3.675, 3.786], [3.222, 3.694, 0.616], [1.592, 4.583, 6.311], [1.621, 4.569, 8.273], [3.185, 3.67, 8.855], [3.184, 3.634, 5.678]]}}, "superlattice_before_relaxing": {"cell_A": [[6.364, 0.0, 0.0], [-3.182, 5.511, 0.0], [0.0, 0.0, 31.074]], "symbols": ["In", "N", "Ga", "N", "Ga", "N", "Ga", "N", "Ga", "N", "In", "N", "Ga", "N", "Ga", "N", "Ga", "N", "Ga", "N", "Ga", "N", "Ga", "N", "Ga", "N", "Ga", "N", "Ga", "N", "Ga", "N", "In", "N", "Ga", "N", "Ga", "N", "In", "N", "Ga", "N", "Ga", "N", "Ga", "N", "Ga", "N", "Al", "N", "Al", "N", "Ga", "N", "Ga", "N", "Al", "N", "Al", "N", "Ga", "N", "Ga", "N", "Ga", "N", "Ga", "N", "Al", "N", "Ga", "N", "Ga", "N", "Al", "N", "Ga", "N", "Al", "N", "Al", "N", "Al", "N", "Al", "N", "Al", "N", "Ga", "N", "Ga", "N", "Ga", "N", "Al", "N"], "positions_A": [[0.0, 1.828, 1.326], [0.0, 1.738, 3.425], [1.599, 0.904, 4.005], [1.693, 0.876, 0.579], [0.0, 1.809, 6.657], [0.0, 1.827, 8.619], [1.611, 0.916, 9.232], [1.597, 0.903, 5.971], [-1.595, 4.608, 1.275], [-1.681, 4.654, 3.225], [0.0, 3.714, 4.041], [0.0, 3.783, 0.592], [-1.615, 4.591, 6.662], [-1.61, 4.591, 8.602], [-0.0, 3.689, 9.224], [0.0, 3.672, 6.148], [3.182, 1.829, 1.317], [3.182, 1.833, 3.306], [4.765, 0.904, 4.005], [4.671, 0.876, 0.579], [3.182, 1.84, 6.606], [3.182, 1.848, 8.557], [4.753, 0.916, 9.232], [4.767, 0.903, 5.971], [1.595, 4.608, 1.275], [1.681, 4.654, 3.225], [3.182, 3.686, 3.942], [3.182, 3.664, 0.644], [1.615, 4.591, 6.662], [1.61, 4.591, 8.602], [3.182, 3.664, 9.265], [3.182, 3.675, 5.924], [0.0, 1.828, 11.906], [0.0, 1.738, 14.004], [1.599, 0.904, 14.584], [1.693, 0.876, 11.159], [-1.595, 4.608, 11.855], [-1.681, 4.654, 13.805], [0.0, 3.714, 14.621], [0.0, 3.783, 11.172], [3.182, 1.829, 11.897], [3.182, 1.833, 13.885], [4.765, 0.904, 14.584], [4.671, 0.876, 11.159], [1.595, 4.608, 11.855], [1.681, 4.654, 13.805], [3.182, 3.686, 14.522], [3.182, 3.664, 11.223], [0.004, 1.837, 17.142], [0.036, 1.854, 19.04], [1.59, 0.916, 19.64], [1.558, 0.897, 16.562], [0.008, 1.84, 22.169], [0.004, 1.841, 24.115], [1.594, 0.918, 24.736], [1.627, 0.935, 21.542], [-1.596, 4.592, 17.141], [-1.597, 4.593, 19.051], [-0.005, 3.673, 19.627], [-0.037, 3.655, 16.573], [-1.592, 4.592, 22.171], [-1.624, 4.574, 24.127], [-0.006, 3.675, 24.748], [-0.002, 3.676, 21.52], [3.18, 1.845, 17.134], [3.147, 1.861, 19.082], [4.774, 0.922, 19.656], [4.807, 0.941, 16.545], [3.174, 1.842, 22.177], [3.175, 1.878, 24.086], [4.767, 0.924, 24.722], [4.738, 0.937, 21.608], [1.601, 4.588, 17.132], [1.597, 4.553, 19.087], [3.188, 3.675, 19.655], [3.222, 3.694, 16.485], [1.592, 4.583, 22.18], [1.621, 4.569, 24.143], [3.185, 3.67, 24.724], [3.184, 3.634, 21.548], [0.004, 1.837, 27.278], [0.036, 1.854, 29.177], [1.59, 0.916, 29.777], [1.558, 0.897, 26.699], [-1.596, 4.592, 27.277], [-1.597, 4.593, 29.188], [-0.005, 3.673, 29.764], [-0.037, 3.655, 26.71], [3.18, 1.845, 27.27], [3.147, 1.861, 29.219], [4.774, 0.922, 29.793], [4.807, 0.941, 26.682], [1.601, 4.588, 27.269], [1.597, 4.553, 29.224], [3.188, 3.675, 29.792], [3.222, 3.694, 26.622]]}, "superlattice_after_relaxing": {"cell_A": [[6.364, 0.0, 0.0], [-3.182, 5.511, 0.0], [0.0, 0.0, 31.074]], "symbols": ["In", "N", "Ga", "N", "Ga", "N", "Ga", "N", "Ga", "N", "In", "N", "Ga", "N", "Ga", "N", "Ga", "N", "Ga", "N", "Ga", "N", "Ga", "N", "Ga", "N", "Ga", "N", "Ga", "N", "Ga", "N", "In", "N", "Ga", "N", "Ga", "N", "In", "N", "Ga", "N", "Ga", "N", "Ga", "N", "Ga", "N", "Al", "N", "Al", "N", "Ga", "N", "Ga", "N", "Al", "N", "Al", "N", "Ga", "N", "Ga", "N", "Ga", "N", "Ga", "N", "Al", "N", "Ga", "N", "Ga", "N", "Al", "N", "Ga", "N", "Al", "N", "Al", "N", "Al", "N", "Al", "N", "Al", "N", "Ga", "N", "Ga", "N", "Ga", "N", "Al", "N"], "positions_A": [[0.012, 1.838, 1.332], [0.001, 1.742, 3.432], [1.599, 0.907, 4.001], [1.69, 0.875, 0.561], [-0.0, 1.809, 6.644], [0.001, 1.826, 8.611], [1.613, 0.917, 9.212], [1.597, 0.904, 5.97], [-1.596, 4.613, 1.276], [-1.683, 4.657, 3.23], [-0.003, 3.717, 4.038], [-0.002, 3.789, 0.586], [-1.615, 4.591, 6.652], [-1.609, 4.591, 8.595], [0.002, 3.689, 9.205], [0.0, 3.673, 6.148], [3.173, 1.836, 1.313], [3.177, 1.836, 3.307], [4.763, 0.906, 3.993], [4.677, 0.88, 0.63], [3.183, 1.841, 6.594], [3.184, 1.848, 8.549], [4.753, 0.916, 9.215], [4.767, 0.904, 5.965], [1.597, 4.603, 1.282], [1.681, 4.651, 3.234], [3.182, 3.687, 3.938], [3.185, 3.672, 0.63], [1.616, 4.592, 6.649], [1.612, 4.592, 8.593], [3.183, 3.664, 9.248], [3.183, 3.675, 5.922], [0.003, 1.829, 11.875], [0.004, 1.74, 13.978], [1.598, 0.9, 14.561], [1.696, 0.876, 11.142], [-1.593, 4.608, 11.828], [-1.679, 4.655, 13.778], [-0.002, 3.715, 14.589], [0.003, 3.785, 11.156], [3.183, 1.828, 11.877], [3.181, 1.832, 13.872], [4.769, 0.907, 14.554], [4.672, 0.875, 11.147], [1.598, 4.607, 11.835], [1.684, 4.653, 13.791], [3.189, 3.687, 14.496], [3.183, 3.663, 11.211], [0.004, 1.813, 17.158], [0.033, 1.834, 19.051], [1.588, 0.912, 19.663], [1.562, 0.879, 16.539], [0.007, 1.839, 22.182], [0.003, 1.841, 24.12], [1.591, 0.918, 24.75], [1.629, 0.934, 21.553], [-1.606, 4.593, 17.183], [-1.61, 4.593, 19.077], [-0.008, 3.663, 19.627], [-0.038, 3.653, 16.71], [-1.591, 4.588, 22.18], [-1.624, 4.574, 24.13], [-0.007, 3.675, 24.76], [-0.005, 3.67, 21.518], [3.179, 1.837, 17.126], [3.144, 1.856, 19.078], [4.769, 0.919, 19.68], [4.802, 0.925, 16.524], [3.172, 1.838, 22.197], [3.174, 1.877, 24.095], [4.768, 0.923, 24.735], [4.734, 0.936, 21.621], [1.613, 4.589, 17.174], [1.604, 4.552, 19.113], [3.186, 3.666, 19.68], [3.224, 3.695, 16.48], [1.587, 4.578, 22.19], [1.619, 4.569, 24.145], [3.184, 3.671, 24.727], [3.183, 3.626, 21.561], [0.004, 1.843, 27.298], [0.035, 1.865, 29.196], [1.604, 0.914, 29.765], [1.555, 0.901, 26.706], [-1.599, 4.592, 27.28], [-1.601, 4.592, 29.178], [-0.006, 3.696, 29.778], [-0.037, 3.657, 26.712], [3.181, 1.855, 27.271], [3.146, 1.876, 29.207], [4.758, 0.922, 29.784], [4.809, 0.944, 26.687], [1.603, 4.588, 27.274], [1.601, 4.553, 29.217], [3.189, 3.68, 29.802], [3.222, 3.699, 26.614]]}, "run_times": ["r²SCAN+rVV10 relaxation of a strained layer in VASP, 2 runs (32 atoms): 1,260 to 1,691 s each on 16 vCPUs (Intel Xeon).", "r²SCAN and HSE06 levels of a strained layer in VASP, 2 runs (32 atoms): 2,213 to 4,458 s each on 16 vCPUs (AMD EPYC).", "r²SCAN levels of a strained layer, without and with spin–orbit coupling, in VASP, 2 runs (32 atoms): 656 to 1,042 s each on 16 vCPUs (AMD EPYC, Intel Xeon).", "r²SCAN relaxation of the superlattice in VASP, 2 runs (96 atoms): 1,635 to 2,443 s each on 60 vCPUs (AMD EPYC)."]}